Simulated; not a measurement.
{"formula": "NiWO4", "space_group": "C2/m", "property": "band gap", "method": {"name": "HSE06, without phonons or spin–orbit coupling, but for the values that name the coupling", "program": "dft", "known_error": "In our tests on 44 magnetic insulators of 3d metals, HSE06 missed the measured gap, mostly an edge of absorption, by 0.7 eV on average, and was usually too wide."}, "notes": ["The least direct gap is taken within one spin.", "HSE06's band edges were sought on its k-mesh, at points where the ground state's bands lie at or near their edges, and where its own levels pointed to a narrower gap. So a place that symmetry doesn't fix is usually taken from those bands, and is only rough.", "Excitations within a partly filled d shell can absorb light far below this gap.", "That is with the moments along c, and is only an estimate, since a magnet's band edges may be other states in the two methods.", "Coordinates of k are in the reciprocal axes of the conventional cell.", "The remaining notes are on the crystal's structure and ground state.", "r²SCAN+U can choose the wrong magnetic order, or give one to a crystal that really has none."], "caution": "The crystal's structure or ground state is in some doubt; see the notes after the results.", "structure": {"cell": {"a": 9.634, "b": 8.781, "c": 7.724, "beta": 114.43}, "sites": [["Ni", "4g", 0, 0.1876, 0], ["Ni", "4i", 0.1873, 0, 0.3429], ["W", "4h", 0, 0.2152, 0.5], ["W", "4i", 0.2159, 0, 0.8631], ["O", "4i", 0.1516, 0, 0.0627], ["O", "4i", 0.1501, 0, 0.5866], ["O", "8j", 0.0049, 0.1503, 0.7392], ["O", "8j", 0.1564, 0.3369, 0.5768], ["O", "8j", 0.162, 0.3439, 0.0794]], "relaxed_in": "r²SCAN+U (U = 2.4 eV on Ni and 3 eV on W)", "starting_structure": "a guess, made by putting other elements into another crystal's structure, and relaxing or resizing it with learned potentials"}, "values": {"band_gap_eV": 4.72, "gap_type": "between opposite spins", "valence_top_at": "near k = (0.5, 0, −0.05)", "conduction_bottom_at": "zone-boundary point k = (1, 0, −0.5)", "least_direct_gap_eV": 4.85, "least_direct_gap_at": "near k = (0, 0.5, 0.5)", "band_gap_with_spin_orbit_eV": 4.66, "sizes_of_the_largest_moments_within_atomic_spheres_μB": {"Ni": 1.72}}, "measured": ["Measured on NiWO4 (monoclinic wolframite, P2/c): band gap 3.0 eV (powder, 300 K, optical absorption).", "Measured on NiWO4 (P2/c): optical gap 3.0 eV (from a Tauc plot that assumes an indirect gap, at room temperature, by optical absorption, on a platelet of compacted powder).", "Measured on NiWO4 (P2/c): ordered moment 2.25 μB (for Ni, by neutron diffraction, on a single crystal).", "Measured on NiWO4 (P2/c): ordered moment 2.25 μB (single crystal, for Ni, single-crystal neutron diffraction).", "Measured on NiWO4 (P2/c): smallest direct gap 3.0 eV (nanostructure, UV-Vis-NIR absorbance)."], "ground_state": {"method": "r²SCAN+U", "program": "dft", "energy_above_hull_meV_per_atom": 35, "band_gap_eV": 3.72, "band_gap_with_spin_orbit_eV": 3.66, "magnetic_order": "ferromagnetic", "kind_of_order_is_decided_in_this_method": false}, "notes_on_the_results": {"notes": ["The valence top is in the majority spin, and the conduction bottom in the other.", "The gap with spin–orbit coupling is HSE06's, less the 0.06 eV that the coupling takes from the gap in r²SCAN+U on this structure.", "The remaining notes are on the crystal's structure and ground state.", "The crystal lies 35 meV per atom above another structure of this formula, a measured one (COD 8103678) in space group P2/c.", "The magnetic order is undecided, since the lowest states are too close to rank with confidence.", "The gap depends on the order: in r²SCAN+U and on the same k-points, another state, with opposed spins and no net moment, has a gap that is 0.25 eV wider."]}, "run_times": {"this_property": ["HSE06 single point with band energies (24 atoms, 18 k-points, bands at 10 k-points, spin-polarised): 77 s on 16 vCPUs (AMD EPYC)."]}}